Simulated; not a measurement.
{"material": "amorphous SiO₂/largely crystalline HfO₂ with an oxide layer of 75% Ce and 25% Gd", "family": "dipole layers between amorphous silica and largely crystalline hafnia", "design": {"dopant": "Ce", "codopant": "Gd", "share": 25}, "added_cations_1e14_per_cm2": {"Ce": 5.44, "Gd": 1.81}, "method": "Learned potentials made this structure. NEP89 quenched the two films, and PET-MAD relaxed them, and then, with every mass set to 25 u, melted the middle of the stack at 5000 K, held it at 3200 K for 4.5 ps, cooled it to 1400 K in 9 ps and then to 100 K, and relaxed it. r²SCAN in VASP at 420 eV (PAW, Γ point, dipole correction) then relaxed it for up to 12 steps, towards 0.12 eV/Å. Atoms tagged 0 stayed where the potentials put them, and those tagged 2 moved as one body. A threshold shift is the vacuum step of a blank, which is the same stack with a layer of HfO₂, less this stack's. The learned potential is poor for open 4f shells, so it melted Y in place of Gd, and only the DFT relaxation tells the two apart. There Gd is trivalent, with its 4f electrons held in the core, so their levels are left out of the gap. Our DFT code has no PAW file of Eu, Gd or Yb with 4f in the core, so VASP calculated these cells. The undoped ones are our DFT code's.", "check_against_measurements": "This method missed its check: for six elements, differences between mean shifts were 0.32 V off, where 0.25 was allowed and predicting no change gives 0.44. That supports a large change's direction, and not its size. The other quantities are unchecked. No measured shift was compared for Ce. Measured with Gd alone, in other stacks: about −0.35 V from a cap of unknown dose, though +0.11 V without the gate's silicon overlayer (Caraveo-Frescas et al., Applied Physics Letters, 2012).", "limits": "There is no silicon channel, gate metal or fixed charge, and the layer was put at the interface by hand. The potentials have no explicit long-range electrostatics. PET-MAD's energies favour large dipoles more than r²SCAN's do, so it probably exaggerates differences between layers. The slab's free faces can set its gap. The melt's height is fixed by an assumed volume for each oxide, which the added thickness mostly repeats.", "note": "This is one small glass. Its step scatters from glass to glass by 0.6 to 1.2 V, depending on the layer, so only the mean of many is a prediction. A state's shares are of its weight inside VASP's PAW spheres, and another division would give other shares.", "zero_of_the_shifts": "The blank only adds HfO₂ to HfO₂, which should shift nothing, yet its vacuum step lies 0.26 ± 0.05 V from that of the stack with no layer, for an unknown cause. So the zero of these shifts is unsure by about that much, and those from the blank were mostly more negative than the measured ones.", "threshold_shift_of_all_cells_V": {"mean": -0.508, "standard_error": 0.065, "cells": 121, "mean_from_the_stack_with_no_layer": -0.233}, "r2SCAN": {"vacuum_step_hafnia_less_silica_eV": -1.367, "slab_gap_eV": 1.306, "highest_filled_state_shares": {"Si": 0.01, "O": 0.94, "Hf": 0.01, "Ce": 0.03, "Gd": 0.02}, "lowest_empty_state_shares": {"Si": 0.0, "O": 0.01, "Hf": 0.0, "Ce": 0.99, "Gd": 0.0}, "threshold_shift_V": 0.405, "largest_force_left_eV_per_angstrom": 0.445, "dopants": {"Ce": {"effective_coordination_number": 4.86, "oxygen_bond_angstrom": 2.223, "share_of_its_oxygens_on_Si": 0.48, "share_of_its_oxygens_on_Hf": 0.52}, "Gd": {"effective_coordination_number": 5.77, "oxygen_bond_angstrom": 2.292, "share_of_its_oxygens_on_Si": 0.17, "share_of_its_oxygens_on_Hf": 0.83}}, "Si_O_Si_bridges": 38, "oxygens_on_one_Si": 20, "O_O_bonds": 0}, "structure_from_the_learned_potentials": {"cell_angstrom": [10.5, 10.5, 29.0], "elements": "Si O Si O O Si Si O Si O O O O Si O Si O O O O Si O Si O O Si Si Si O O O O Si O O Si O O O Si O O O Si O Si O O O O O O O Si Si O O O O O O O Si Si Si O Si O O Si O O Hf Hf Hf Hf Hf O O O Hf Hf O Hf Hf O O O O O O Hf O O O O O O Hf Hf O Hf O O O O O O Hf O O O Hf O Hf O Hf Hf O O O O O Hf O Hf O O O O O Hf Hf O Hf Hf O O O O O O O O O O Ce O O Ce O O Ce Gd Ce Ce O Gd O O O O Ce O O O O", "tags": "11110010100100000000010111100001010100101010001010110011000111111111001122212222211122112112121211111212111212122212112122121212122112212111212211111111111111111111111", "positions_angstrom": [[7.066, 4.766, 8.906], [9.193, 0.254, 12.642], [7.795, 1.097, 18.98], [3.043, 8.096, 15.801], [0.617, 8.298, 5.598], [5.634, 7.336, 8.279], [5.351, 3.721, 11.124], [6.863, 6.361, 8.729], [9.573, 6.647, 13.247], [8.092, 10.269, 7.675], [0.619, 5.64, 5.734], [4.739, 7.625, 9.612], [3.835, 1.949, 5.108], [0.667, 4.243, 6.564], [4.625, 6.351, 7.453], [8.202, 0.136, 6.08], [4.425, 3.103, 7.35], [7.179, 9.641, 5.268], [0.771, 4.534, 8.163], [8.822, 2.155, 8.309], [4.677, 1.736, 8.188], [5.778, 3.998, 9.582], [8.435, 2.931, 6.942], [1.874, 8.359, 10.429], [8.905, 2.926, 12.034], [2.48, 4.822, 11.378], [3.897, 1.405, 12.58], [1.352, 7.004, 6.194], [7.817, 1.752, 5.957], [5.42, 7.312, 5.107], [9.778, 3.491, 6.242], [0.289, 7.432, 12.478], [3.579, 0.453, 5.751], [5.086, 2.166, 11.617], [2.006, 3.444, 6.132], [3.632, 8.301, 10.64], [9.753, 10.49, 5.6], [1.272, 7.04, 7.828], [1.552, 3.509, 11.158], [5.799, 8.831, 5.673], [8.556, 7.787, 13.767], [2.869, 7.014, 5.646], [3.806, 9.832, 10.131], [7.788, 0.97, 8.723], [6.238, 1.427, 8.512], [0.658, 9.84, 6.096], [8.281, 4.542, 9.953], [2.009, 0.063, 5.541], [10.493, 6.516, 9.983], [0.725, 9.852, 7.705], [8.029, 0.467, 10.254], [9.75, 8.94, 10.648], [3.978, 0.544, 7.329], [3.627, 3.347, 5.954], [9.201, 5.85, 15.976], [2.522, 0.901, 11.896], [5.976, 8.555, 7.266], [4.214, 4.76, 5.355], [7.401, 4.099, 7.465], [10.082, 5.856, 14.597], [6.67, 4.122, 12.006], [3.575, 1.833, 9.377], [8.25, 4.31, 11.556], [1.116, 5.903, 8.973], [9.385, 10.465, 11.046], [2.386, 5.652, 9.953], [0.38, 7.806, 10.889], [9.364, 10.418, 16.587], [4.566, 9.791, 5.19], [4.319, 6.324, 5.85], [4.304, 6.359, 17.698], [4.089, 4.582, 11.522], [6.938, 4.532, 22.362], [9.525, 2.778, 23.46], [4.275, 9.781, 23.453], [5.885, 6.411, 16.128], [9.527, 9.778, 23.458], [8.378, 1.032, 23.886], [5.529, 6.279, 21.877], [2.807, 6.28, 22.073], [1.691, 4.532, 22.364], [5.298, 6.344, 19.689], [4.391, 9.591, 17.744], [0.299, 2.714, 19.818], [9.524, 6.277, 23.46], [5.569, 4.534, 23.836], [6.801, 1.157, 20.301], [1.462, 4.536, 20.204], [0.319, 8.033, 23.826], [7.279, 2.564, 18.339], [6.757, 4.51, 20.126], [1.692, 8.032, 22.356], [1.569, 6.464, 18.182], [8.377, 4.532, 23.888], [7.101, 10.216, 18.409], [0.318, 4.527, 23.834], [8.995, 6.402, 19.027], [1.451, 1.044, 20.234], [2.941, 8.0, 17.762], [4.318, 3.11, 15.333], [4.433, 3.058, 17.703], [6.94, 8.026, 22.358], [5.359, 7.634, 14.593], [2.804, 2.783, 22.076], [4.353, 1.065, 19.6], [2.418, 4.001, 15.949], [4.259, 4.575, 19.852], [0.28, 2.774, 21.878], [5.377, 2.864, 19.588], [8.059, 6.277, 22.066], [4.132, 8.034, 19.708], [5.526, 2.789, 21.877], [6.942, 1.031, 22.358], [2.804, 9.782, 22.065], [0.445, 9.786, 19.735], [5.568, 1.033, 23.825], [0.727, 3.054, 16.087], [5.344, 9.75, 19.607], [8.378, 8.024, 23.886], [7.624, 5.427, 15.852], [8.054, 2.783, 22.071], [3.128, 8.035, 23.883], [4.266, 1.077, 15.941], [4.275, 2.783, 23.463], [1.231, 7.99, 20.299], [1.689, 1.031, 22.359], [1.328, 2.899, 18.139], [3.128, 1.03, 23.884], [9.321, 8.97, 19.247], [0.277, 9.782, 21.872], [5.569, 8.032, 23.829], [8.064, 4.606, 18.512], [7.944, 8.046, 18.251], [3.128, 4.534, 23.893], [4.276, 6.282, 23.462], [0.325, 6.221, 19.76], [5.527, 9.777, 21.87], [9.396, 1.193, 19.312], [4.699, 5.118, 15.123], [9.261, 7.356, 16.62], [0.284, 6.276, 21.879], [1.515, 1.254, 16.182], [0.318, 1.026, 23.832], [8.051, 9.778, 22.076], [0.16, 0.867, 10.553], [6.701, 6.171, 18.154], [8.98, 9.365, 15.132], [9.449, 4.138, 19.784], [10.46, 2.68, 14.331], [5.162, 9.649, 15.325], [6.156, 2.711, 14.526], [1.692, 9.595, 18.166], [2.922, 0.978, 17.684], [3.382, 6.73, 13.935], [7.065, 1.569, 13.17], [2.084, 0.256, 9.42], [6.688, 8.043, 20.042], [2.833, 4.622, 18.163], [6.756, 8.317, 16.575], [7.119, 0.026, 14.686], [3.82, 7.818, 12.13], [8.863, 5.607, 12.265], [0.614, 2.162, 12.448], [3.381, 2.534, 13.657], [2.087, 5.494, 12.762], [9.741, 4.565, 16.905], [4.894, 0.322, 13.273]]}, "structure_after_r2SCAN": {"cell_angstrom": [10.5, 10.5, 29.0], "elements": "Si O Si O O Si Si O Si O O O O Si O Si O O O O Si O Si O O Si Si Si O O O O Si O O Si O O O Si O O O Si O Si O O O O O O O Si Si O O O O O O O Si Si Si O Si O O Si O O Hf Hf Hf Hf Hf O O O Hf Hf O Hf Hf O O O O O O Hf O O O O O O Hf Hf O Hf O O O O O O Hf O O O Hf O Hf O Hf Hf O O O O O Hf O Hf O O O O O Hf Hf O Hf Hf O O O O O O O O O O Ce O O Ce O O Ce Gd Ce Ce O Gd O O O O Ce O O O O", "tags": "11110010100100000000010111100001010100101010001010110011000111111111001122212222211122112112121211111212111212122212112122121212122112212111212211111111111111111111111", "positions_angstrom": [[7.094, 4.78, 8.887], [9.352, 0.228, 12.567], [8.254, 1.442, 18.8], [3.404, 8.411, 15.739], [0.617, 8.298, 5.598], [5.634, 7.336, 8.279], [5.43, 3.811, 11.116], [6.863, 6.361, 8.729], [9.663, 6.614, 13.168], [8.092, 10.269, 7.675], [0.619, 5.64, 5.734], [4.779, 7.68, 9.614], [3.835, 1.949, 5.108], [0.667, 4.243, 6.564], [4.625, 6.351, 7.453], [8.202, 0.136, 6.08], [4.425, 3.103, 7.35], [7.179, 9.641, 5.268], [0.771, 4.534, 8.163], [8.822, 2.155, 8.309], [4.677, 1.736, 8.188], [5.805, 4.035, 9.561], [8.435, 2.931, 6.942], [2.019, 8.374, 10.484], [9.0, 2.923, 11.972], [2.607, 4.98, 11.364], [4.046, 1.525, 12.603], [1.352, 7.004, 6.194], [7.817, 1.752, 5.957], [5.42, 7.312, 5.107], [9.778, 3.491, 6.242], [0.237, 7.608, 12.456], [3.579, 0.453, 5.751], [5.173, 2.247, 11.546], [2.006, 3.444, 6.132], [3.764, 8.398, 10.696], [9.753, 10.49, 5.6], [1.272, 7.04, 7.828], [1.683, 3.652, 11.29], [5.799, 8.831, 5.673], [8.548, 7.57, 13.821], [2.869, 7.014, 5.646], [3.895, 9.924, 10.169], [7.788, 0.97, 8.723], [6.238, 1.427, 8.512], [0.658, 9.84, 6.096], [8.353, 4.531, 9.872], [2.009, 0.063, 5.541], [10.633, 6.521, 10.034], [0.725, 9.852, 7.705], [8.099, 0.484, 10.253], [9.932, 9.02, 10.487], [3.978, 0.544, 7.329], [3.627, 3.347, 5.954], [9.621, 5.9, 15.855], [2.642, 1.0, 12.002], [5.976, 8.555, 7.266], [4.214, 4.76, 5.355], [7.401, 4.099, 7.465], [10.348, 5.776, 14.405], [6.79, 4.185, 11.941], [3.561, 1.857, 9.358], [8.364, 4.313, 11.471], [1.189, 5.891, 8.965], [9.519, 10.508, 10.962], [2.52, 5.635, 9.852], [0.501, 7.859, 10.87], [9.513, 9.921, 16.737], [4.566, 9.791, 5.19], [4.319, 6.324, 5.85], [4.78, 6.711, 17.539], [4.213, 4.712, 11.57], [7.436, 4.872, 22.18], [10.024, 3.118, 23.279], [4.774, 10.121, 23.272], [6.351, 6.635, 16.069], [10.026, 10.118, 23.276], [8.877, 1.372, 23.704], [6.027, 6.619, 21.696], [3.306, 6.62, 21.891], [2.19, 4.872, 22.183], [5.807, 6.697, 19.55], [4.816, 9.874, 17.654], [0.76, 3.059, 19.645], [10.023, 6.617, 23.278], [6.068, 4.874, 23.655], [7.316, 1.509, 20.15], [1.959, 4.86, 20.038], [0.817, 8.373, 23.645], [7.726, 2.909, 18.186], [7.259, 4.837, 19.99], [2.19, 8.372, 22.175], [2.018, 6.781, 18.048], [8.876, 4.872, 23.707], [7.523, 10.575, 18.242], [0.817, 4.867, 23.653], [9.504, 6.749, 18.784], [1.909, 1.373, 20.054], [3.357, 8.318, 17.715], [4.76, 3.294, 15.277], [4.888, 3.332, 17.553], [7.439, 8.366, 22.177], [5.653, 7.801, 14.556], [3.303, 3.123, 21.895], [4.872, 1.388, 19.465], [2.874, 4.315, 15.756], [4.785, 4.902, 19.674], [0.779, 3.114, 21.697], [5.878, 3.19, 19.445], [8.558, 6.617, 21.885], [4.593, 8.334, 19.593], [6.024, 3.129, 21.696], [7.44, 1.371, 22.177], [3.303, 10.122, 21.884], [0.88, 10.099, 19.597], [6.066, 1.373, 23.644], [1.208, 3.331, 15.942], [5.849, 10.042, 19.465], [8.877, 8.364, 23.704], [8.05, 5.464, 15.988], [8.552, 3.123, 21.89], [3.627, 8.375, 23.702], [4.682, 1.318, 15.901], [4.774, 3.123, 23.281], [1.733, 8.316, 20.122], [2.188, 1.371, 22.177], [1.804, 3.205, 17.974], [3.626, 1.37, 23.703], [9.702, 9.267, 19.395], [0.776, 10.122, 21.691], [6.067, 8.372, 23.648], [8.513, 4.969, 18.378], [8.576, 8.457, 17.994], [3.626, 4.874, 23.712], [4.775, 6.622, 23.281], [0.78, 6.526, 19.613], [6.026, 10.117, 21.688], [9.869, 1.546, 19.064], [5.213, 5.285, 15.093], [9.699, 7.44, 16.349], [0.782, 6.616, 21.698], [1.955, 1.539, 16.087], [0.817, 1.366, 23.651], [8.55, 10.118, 21.895], [0.258, 0.957, 10.487], [7.177, 6.53, 18.05], [9.132, 9.341, 14.899], [9.966, 4.521, 19.618], [10.717, 2.792, 14.322], [5.403, 9.801, 15.295], [6.52, 2.847, 14.391], [2.118, 9.906, 18.034], [3.353, 1.281, 17.655], [3.692, 6.787, 13.986], [7.215, 1.577, 12.994], [2.137, 0.237, 9.36], [7.152, 8.403, 19.876], [3.303, 4.941, 18.009], [7.17, 8.545, 16.398], [7.402, 0.136, 14.543], [4.037, 7.981, 12.185], [9.044, 5.586, 12.131], [0.732, 2.198, 12.427], [3.691, 2.712, 13.67], [2.219, 5.859, 12.622], [10.257, 4.715, 16.809], [5.074, 0.431, 13.237]]}, "run_times": ["melt and quench of 2 cells with the learned potential PET-MAD, 64 runs (167 atoms): 2,707 to 6,148 s each on 4 vCPUs (AMD EPYC, Intel Xeon).", "r²SCAN relaxation in VASP, 127 runs (167 atoms): 1,610 to 22,745 s each on 16 vCPUs (AMD EPYC, Intel Xeon).", "HSE06 single point in VASP, 4 runs (167 atoms): 1,684 to 2,945 s each on 16 vCPUs (AMD EPYC, Intel Xeon).", "r²SCAN relaxation in VASP, with no result as it passed its time limit: 24,004 s on 16 vCPUs (Intel Xeon)."]}